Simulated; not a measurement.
{"formula": "ZnBeTe2", "space_group": "Cm", "property": "relaxed structure and formation energy", "method": {"name": "r²SCAN+rVV10", "program": "dft"}, "notes": ["A learned potential took the relaxation's first steps, and DFT finished it. No distortion of lower symmetry was looked for, except any that an order of spins or orbitals brings, so the crystal may be unstable against one.", "The values with spin–orbit coupling rest on a further run, with no atom moved. All the others leave it out.", "The hull is built from a list of measured and predicted phases of these elements, in the same method. Most of those were relaxed by a learned potential and then loosely by DFT, which in a few left the potential's cell as it was.", "A label such as Zn1 counts that element's sites, in the structure's order.", "The formation energy is relative to hcp Zn, hcp Be and trigonal Te.", "Our list of phases has no other structure of this formula, so none was compared.", "The gap in r²SCAN+rVV10 is typically 20 to 30% too narrow, by our tests.", "With spin–orbit coupling a gap in r²SCAN+rVV10 is usually too narrow, so it needn't be nearer the real one than the gap without."], "structure": {"cell": {"a": 15.374, "b": 4.125, "c": 7.168, "beta": 117.48}, "sites": [["Zn", "2a", 0, 0, 0], ["Zn", "2a", 0.2434, 0, 0.9112], ["Be", "2a", 0.4943, 0, 0.4907], ["Be", "2a", 0.7498, 0, 0.418], ["Te", "2a", 0.0524, 0, 0.7021], ["Te", "2a", 0.3114, 0, 0.3216], ["Te", "2a", 0.568, 0, 0.2485], ["Te", "2a", 0.8093, 0, 0.7967]], "relaxed_in": "r²SCAN+rVV10", "before_relaxation": {"source": "a calculated one from the Alexandria database", "space_group": "Cm", "cell": {"a": 15.517, "b": 4.165, "c": 7.255, "beta": 117.47}, "sites": [["Zn", "2a", 0, 0, 0], ["Zn", "2a", 0.2425, 0, 0.911], ["Be", "2a", 0.4932, 0, 0.4896], ["Be", "2a", 0.7495, 0, 0.4189], ["Te", "2a", 0.0507, 0, 0.6985], ["Te", "2a", 0.3107, 0, 0.3229], ["Te", "2a", 0.568, 0, 0.2509], ["Te", "2a", 0.8085, 0, 0.7948]]}}, "values": {"formation_energy_eV_per_atom": -0.471, "energy_above_hull_meV_per_atom": 27, "cohesive_energy_eV_per_atom": 3.12, "band_gap_eV": 2.11, "gap_is_direct": false, "least_direct_gap_eV": 2.22, "density_g_per_cm3": 5.43, "volume_Å3_per_atom": 25.2, "magnetic_order": "none", "formation_energy_with_spin_orbit_eV_per_atom": -0.461, "band_gap_with_spin_orbit_eV": 1.85, "least_direct_gap_with_spin_orbit_eV": 1.98, "dimensions_of_bonding": 3, "is_polar": true, "nearest_neighbours_Å": {"Be–Te": 2.43, "Zn–Te": 2.59}, "neighbours": {"Zn1 and Zn2": "4 Te at 2.59 to 2.63 Å [ZnTe₄ tetrahedron, angles 104 to 114°]", "Be1 and Be2": "4 Te at 2.43 to 2.50 Å [BeTe₄ tetrahedron, angles 106 to 116°]", "Te1 and Te3": "2 Be at 2.47 to 2.48 Å and 2 Zn at 2.61 Å", "Te2": "3 Be at 2.50 Å and 1 Zn at 2.63 Å", "Te4": "1 Be at 2.43 Å and 3 Zn (2 at 2.59 and 1 at 2.60 Å)"}, "lowest_mixture_of_other_formulas": [{"formula": "BeTe", "space_group": "F-43m", "share_of_atoms": 0.5, "formation_energy_eV_per_atom": -0.461, "structure_is_from": "the Materials Project"}, {"formula": "ZnTe", "space_group": "F-43m", "share_of_atoms": 0.5, "formation_energy_eV_per_atom": -0.534, "structure_is_from": "the Materials Project"}], "energy_above_that_mixture_meV_per_atom": 27}, "notes_on_the_results": {"notes": ["Through its 4 Te, each Zn shares corners with 5 Zn (Zn–Te–Zn 103 to 109°) and 7 Be. Through its 4 Te, each Be shares corners with 7 Zn and 5 Be (Be–Te–Be 111 to 116°).", "No moments survive from a start with parallel spins.", "The band gap is indirect, from Γ to a point near k = (0.66, 0.49, −0.5). The least direct gap lies at a point near k = (0.15, 0, −0.02). Here k is in the reciprocal axes of the conventional cell."], "on_the_method": {"known_error": "On compounds with a large volume per atom in our tests, it missed measured formation enthalpies by 0.06 eV per atom and volumes by 1.7% on average. Its competing phases and elements may have used any of our builds. Put on one zero, their energies agreed within 0.13 meV per atom in nine of ten, but about one magnetic run in fifty ended in another state."}}, "run_times": {"relaxation_and_ground_state": ["The learned potential PET-MAD, first guess at the structure, which DFT may not use (8 atoms): 11 s on 4 vCPUs (AMD EPYC).", "r²SCAN+rVV10 single point, 3 runs (8 atoms): from 7 s (36 k-points) to 21 s (192 k-points) on 4 vCPUs (AMD EPYC), summing to 42 s.", "r²SCAN+rVV10 relaxation (8 atoms, 48 k-points, 5 steps): 14 s on 4 vCPUs (AMD EPYC).", "r²SCAN+rVV10 single point with band energies (8 atoms, 48 k-points, bands at 91 k-points): 11 s on 16 vCPUs (AMD EPYC).", "r²SCAN+rVV10 single point with band energies, 3 runs (8 atoms, 48 k-points): from 9 s (bands at 12 k-points) to 10 s (bands at 11 k-points) on 4 vCPUs (AMD EPYC), summing to 29 s.", "r²SCAN+rVV10+SOC single point with band energies, 2 runs (8 atoms, 36 k-points): 9 s (bands at 14 k-points) and 9 s (with a search for the band edges over many further k-points) on 16 vCPUs (AMD EPYC).", "Together these used 14 vCPU-minutes."]}}